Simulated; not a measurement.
{"material": "amorphous Zr₀.₆Al₀.₄O₁.₈ on monolayer WS₂", "family": "amorphous insulators on monolayer channels", "design": {"channel": "WS2", "host": "Zr", "guest": "Al", "share": 0.4, "nitrogen": 0}, "what": "one periodic stack of amorphous Zr₀.₆Al₀.₄O₁.₈ and monolayer WS₂, with two interfaces", "formula": "Al16W12Zr24H8O76S24", "method": "A stack is periodic, with one perfect trigonal prismatic sheet of 12 formula units between the two faces of a film of the insulator. The film was melted and quenched alone by the learned potential PET-MAD, with every mass set to 25 u, and four hydrogens on each face, which extra anions balance (two H₂O in an oxide). Restraints kept it within 21 Å, the anions apart, and each hydrogen on an anion near its face. That potential, with D3's dispersion, laid the sheet on the film and set the stack's height. Then r²SCAN+rVV10 relaxed its atoms for up to about eight steps at Γ, and r²SCAN at one other k-point lined up the sheet and the film's middle by the potentials at their atoms. The insulator's edges are medians over 6 cells of the glass alone, which PET-MAD quenched and r²SCAN relaxed. They are from PBE0 with 1/ε∞ of exact exchange, in one snapshot of PET-MAD's zero-point and 300 K vibrations. The sheet is cut from the 2H crystal, as r²SCAN+rVV10 relaxes that. Its edges are the free sheet's in HSE06, each moved as spin–orbit coupling moves r²SCAN's. The code is our DFT code, but for the crystal, the spin–orbit shifts and the glass's ε∞, which are VASP's.", "check_against_measurements": {"summary": "This method failed its check, against 20 barriers for holes by photoemission on MoS₂ and WS₂ of one or more layers. A change of insulator was 1.31 eV off (root mean square), where 0.5 was allowed and predicting no change gives 1.28. The values were 1.0 eV off, and the worst, one each of TiO₂ and ZnO, 2.5 eV. Three changes of channel on silica were 0.95 eV off, against 0.57. Six conduction edges by internal photoemission were from 0.4 eV too low to 1.4 eV too high. These figures are from before hydrogen was tethered to the anions in the melt. The channel's gap, which the barrier for electrons subtracts, is unchecked, as are the density, the permittivity and the bonds.", "properties": {}}, "caveats": ["The barriers rest on the dipoles of the film's faces, which the potential and the assumed amount of hydrogen set, and the standard errors leave that out. The potential feels no long-range field, and nothing keeps a film unpolarised. So a stack's barriers are for the film's middle, between faces whose own can differ by 2 eV. An insulator that is grown on a sheet may meet it quite differently, and its screening of the sheet's gap isn't included.", "A stack has a gap if r²SCAN gives it over 0.3 eV at its one k-point. The others are averaged in, and the mean is unsound if they are the majority.", "By our own rule, a cell is partly crystallised if its cations' strongest Bragg peak is over half a perfect crystal's. Glassy ones have 0.15 to 0.4 of it, and some lie between.", "The hybrid's gaps of these glasses can miss those of real films by about 2 eV either way. Silica's is 9.9 eV against a measured 8.9 (Afanas'ev and Stesmans, 2000).", "The quick quench leaves defects in some films, such as molecules of water, or silicon with under four anions."], "against_photoemission": "This very pair wasn't compared. In the check's ZrO₂ on monolayer WS₂, the barrier for holes is 0.57 eV below one group's measured value. This design may miss by another amount.", "this_stack": {"electron_barrier_ev": 1.649, "hole_barrier_ev": 2.339, "r2scan_gap_at_one_k_point_ev": 2.44}, "mean_of_all_stacks": {"electron_barrier_ev": 1.717, "hole_barrier_ev": 2.273, "percent_with_a_gap": 100.0}, "partly_crystallised": false, "strongest_bragg_peak_of_the_cations": 0.213, "closest_pair_across_without_hydrogen": {"atoms": "S–O", "angstrom": 2.97}, "hydrogens_on_no_anion": 0, "quench_ps": 14.1, "structure_from_learned_potential": {"lattice_angstrom": [[10.97, 0.0, 0.0], [-5.485, 9.5, 0.0], [0.0, 0.0, 23.311]], "sites_fractional": [["W", 0.1623, 0.637, 0.0674], ["S", 0.8273, 0.303, 0.0002], ["S", 0.8286, 0.3039, 0.1345], ["W", 0.3283, 0.9695, 0.0678], ["S", 0.9957, 0.6375, 0.0003], ["S", 0.9958, 0.6367, 0.1342], ["W", 0.1616, 0.1376, 0.0669], ["S", 0.8291, 0.8046, 0.0007], ["S", 0.8286, 0.8049, 0.1339], ["W", 0.3283, 0.4714, 0.0667], ["S", 0.9948, 0.1369, 0.0001], ["S", 0.996, 0.1383, 0.1344], ["W", 0.495, 0.8038, 0.068], ["S", 0.1616, 0.4709, 0.9998], ["S", 0.1619, 0.4703, 0.1343], ["W", 0.4951, 0.3037, 0.067], ["S", 0.1621, 0.9699, 0.0005], ["S", 0.1614, 0.971, 0.134], ["W", 0.6614, 0.6368, 0.0675], ["S", 0.3287, 0.3035, 0.9997], ["S", 0.3281, 0.3055, 0.1331], ["W", 0.8286, 0.9716, 0.0677], ["S", 0.4961, 0.6386, 0.0004], ["S", 0.4946, 0.6365, 0.1346], ["W", 0.662, 0.1367, 0.0677], ["S", 0.329, 0.8043, 0.0006], ["S", 0.3282, 0.804, 0.1352], ["W", 0.8289, 0.4704, 0.0673], ["S", 0.494, 0.1346, 0.0014], ["S", 0.4957, 0.1382, 0.1338], ["W", 0.9954, 0.803, 0.0673], ["S", 0.662, 0.4707, 0.0004], ["S", 0.6615, 0.47, 0.1344], ["W", 0.9952, 0.3043, 0.0671], ["S", 0.6616, 0.9701, 0.0011], ["S", 0.6621, 0.9712, 0.1351], ["Zr", 0.4259, 0.3953, 0.5284], ["O", 0.5773, 0.2717, 0.6743], ["O", 0.9549, 0.6927, 0.4701], ["Al", 0.1205, 0.7592, 0.5088], ["Zr", 0.9537, 0.0627, 0.3272], ["Zr", 0.7157, 0.2516, 0.7241], ["Al", 0.2048, 0.197, 0.6998], ["O", 0.9454, 0.7512, 0.2479], ["Zr", 0.1517, 0.907, 0.7029], ["Zr", 0.8678, 0.2697, 0.5685], ["O", 0.4566, 0.9999, 0.6801], ["Zr", 0.5895, 0.9657, 0.635], ["O", 0.2007, 0.7721, 0.664], ["O", 0.4867, 0.0306, 0.5737], ["O", 0.0623, 0.412, 0.3743], ["O", 0.5435, 0.1555, 0.4658], ["Zr", 0.3787, 0.4476, 0.7649], ["O", 0.3472, 0.1685, 0.2378], ["Zr", 0.7996, 0.7239, 0.4189], ["O", 0.1691, 0.3125, 0.7448], ["O", 0.904, 0.8687, 0.3583], ["O", 0.5339, 0.8884, 0.7718], ["O", 0.9025, 0.2199, 0.7211], ["O", 0.0319, 0.0355, 0.6896], ["Zr", 0.3746, 0.148, 0.8212], ["O", 0.2527, 0.9325, 0.503], ["O", 0.5637, 0.0841, 0.3633], ["Zr", 0.097, 0.8659, 0.3223], ["O", 0.7332, 0.9297, 0.6823], ["Zr", 0.5682, 0.45, 0.6552], ["O", 0.1734, 0.9565, 0.3978], ["O", 0.4653, 0.7509, 0.6667], ["Zr", 0.8457, 0.6314, 0.5634], ["O", 0.9129, 0.8507, 0.5744], ["O", 0.2441, 0.0607, 0.6323], ["O", 0.57, 0.1531, 0.7854], ["Zr", 0.9516, 0.2548, 0.4342], ["O", 0.6975, 0.5056, 0.4043], ["O", 0.1126, 0.2654, 0.2973], ["O", 0.6038, 0.8288, 0.5707], ["O", 0.8934, 0.0772, 0.5669], ["O", 0.487, 0.8016, 0.3243], ["O", 0.2685, 0.6114, 0.5836], ["O", 0.1961, 0.0176, 0.8565], ["O", 0.3779, 0.3412, 0.6925], ["Al", 0.1983, 0.4453, 0.3201], ["Al", 0.3066, 0.744, 0.3063], ["Zr", 0.2352, 0.1372, 0.4333], ["O", 0.3851, 0.9533, 0.8597], ["O", 0.2664, 0.1014, 0.745], ["Zr", 0.4804, 0.1548, 0.3025], ["Zr", 0.5005, 0.4421, 0.3646], ["Al", 0.4513, 0.6733, 0.5983], ["O", 0.0012, 0.4137, 0.6261], ["O", 0.7911, 0.0842, 0.3785], ["O", 0.5852, 0.3558, 0.3109], ["O", 0.4095, 0.3445, 0.8263], ["Al", 0.2059, 0.5261, 0.5171], ["Zr", 0.6417, 0.9934, 0.3045], ["O", 0.2805, 0.8886, 0.2921], ["O", 0.0293, 0.7063, 0.8475], ["Al", 0.246, 0.2214, 0.2829], ["O", 0.367, 0.5502, 0.4898], ["Al", 0.5455, 0.0027, 0.8262], ["O", 0.5815, 0.0903, 0.2515], ["O", 0.1016, 0.0351, 0.2832], ["O", 0.7286, 0.6876, 0.8198], ["O", 0.5001, 0.8987, 0.4575], ["O", 0.5838, 0.5792, 0.7234], ["O", 0.7768, 0.1534, 0.485], ["O", 0.9593, 0.7647, 0.7286], ["O", 0.6537, 0.52, 0.5156], ["O", 0.3771, 0.4133, 0.2777], ["O", 0.5602, 0.2589, 0.8882], ["Zr", 0.4261, 0.6878, 0.4138], ["O", 0.2177, 0.1953, 0.5206], ["Al", 0.7836, 0.8948, 0.5465], ["O", 0.8087, 0.4397, 0.759], ["O", 0.1659, 0.6387, 0.4791], ["O", 0.6824, 0.0699, 0.8753], ["Al", 0.4325, 0.9916, 0.5024], ["Zr", 0.0368, 0.5752, 0.4043], ["O", 0.7739, 0.5679, 0.6379], ["Zr", 0.6412, 0.7869, 0.7518], ["Al", 0.6374, 0.0688, 0.4307], ["O", 0.0474, 0.669, 0.5748], ["O", 0.2317, 0.8414, 0.77], ["Zr", 0.0825, 0.0881, 0.59], ["Al", 0.4382, 0.1254, 0.6271], ["O", 0.979, 0.6648, 0.348], ["Zr", 0.8783, 0.6352, 0.7904], ["O", 0.7366, 0.174, 0.6351], ["O", 0.8579, 0.3891, 0.4281], ["O", 0.5932, 0.6627, 0.3904], ["O", 0.2221, 0.5806, 0.2745], ["Al", 0.1279, 0.6038, 0.6299], ["Zr", 0.3294, 0.7476, 0.729], ["Al", 0.8877, 0.0473, 0.7222], ["O", 0.0665, 0.156, 0.4124], ["O", 0.81, 0.0041, 0.2686], ["O", 0.1761, 0.546, 0.6996], ["Zr", 0.6829, 0.3696, 0.4687], ["O", 0.4686, 0.2842, 0.5827], ["O", 0.1345, 0.2612, 0.6359], ["O", 0.4415, 0.3323, 0.4461], ["O", 0.3348, 0.4925, 0.3734], ["O", 0.3992, 0.6339, 0.7795], ["O", 0.054, 0.3578, 0.5089], ["O", 0.328, 0.2161, 0.3513], ["O", 0.7738, 0.8349, 0.4767], ["Al", 0.0736, 0.3555, 0.6896], ["O", 0.8166, 0.9454, 0.784], ["Al", 0.1974, 0.8607, 0.8447], ["O", 0.2541, 0.695, 0.3793], ["O", 0.4806, 0.5327, 0.5973], ["O", 0.8017, 0.4031, 0.5414], ["H", 0.4234, 0.4512, 0.2416], ["H", 0.2887, 0.0827, 0.2168], ["H", 0.8865, 0.6507, 0.2517], ["H", 0.9077, 0.7833, 0.2174], ["H", 0.6317, 0.2317, 0.8914], ["H", 0.7798, 0.7715, 0.8431], ["H", 0.768, 0.0716, 0.8647], ["H", 0.6032, 0.3598, 0.892]]}, "structure_after_r2scan": {"lattice_angstrom": [[10.97, 0.0, 0.0], [-5.485, 9.5, 0.0], [0.0, 0.0, 23.311]], "sites_fractional": [["W", 0.0842, 0.5904, 0.0611], ["S", 0.7522, 0.2582, 0.9945], ["S", 0.7512, 0.2566, 0.1286], ["W", 0.2506, 0.9231, 0.0603], ["S", 0.9168, 0.5901, 0.9939], ["S", 0.9177, 0.5901, 0.1285], ["W", 0.0839, 0.091, 0.0601], ["S", 0.7507, 0.7572, 0.994], ["S", 0.7516, 0.7585, 0.1288], ["W", 0.251, 0.4244, 0.0609], ["S", 0.9169, 0.0907, 0.9932], ["S", 0.9184, 0.0911, 0.1281], ["W", 0.4175, 0.7574, 0.0613], ["S", 0.0846, 0.4243, 0.9935], ["S", 0.0846, 0.4241, 0.1286], ["W", 0.417, 0.2568, 0.0609], ["S", 0.0832, 0.923, 0.9931], ["S", 0.0855, 0.9259, 0.1276], ["W", 0.5842, 0.5914, 0.0618], ["S", 0.2513, 0.2579, 0.9931], ["S", 0.2497, 0.2572, 0.1278], ["W", 0.751, 0.9245, 0.061], ["S", 0.4183, 0.5914, 0.9939], ["S", 0.4169, 0.5907, 0.1288], ["W", 0.5847, 0.0901, 0.0608], ["S", 0.2507, 0.7564, 0.9932], ["S", 0.2505, 0.7575, 0.1284], ["W", 0.7507, 0.4238, 0.0617], ["S", 0.417, 0.0899, 0.9936], ["S", 0.4176, 0.0889, 0.127], ["W", 0.9176, 0.7573, 0.0611], ["S", 0.5843, 0.426, 0.9948], ["S", 0.583, 0.4231, 0.129], ["W", 0.9184, 0.2576, 0.061], ["S", 0.5836, 0.923, 0.9937], ["S", 0.5845, 0.9241, 0.1286], ["Zr", 0.4471, 0.4075, 0.5309], ["O", 0.5987, 0.2829, 0.6761], ["O", 0.9757, 0.706, 0.4738], ["Al", 0.1414, 0.772, 0.5126], ["Zr", 0.9759, 0.0834, 0.3273], ["Zr", 0.7362, 0.2602, 0.7257], ["Al", 0.2271, 0.2078, 0.7021], ["O", 0.9745, 0.7639, 0.2492], ["Zr", 0.1723, 0.9176, 0.7052], ["Zr", 0.8913, 0.2843, 0.5708], ["O", 0.4843, 0.0132, 0.6819], ["Zr", 0.6142, 0.9772, 0.6358], ["O", 0.2262, 0.7862, 0.666], ["O", 0.51, 0.0423, 0.5753], ["O", 0.0836, 0.4297, 0.3762], ["O", 0.5641, 0.1693, 0.4678], ["Zr", 0.3993, 0.4579, 0.7682], ["O", 0.3729, 0.195, 0.2379], ["Zr", 0.8271, 0.7394, 0.4181], ["O", 0.1902, 0.3223, 0.7472], ["O", 0.9249, 0.8893, 0.3579], ["O", 0.5572, 0.8993, 0.7725], ["O", 0.9247, 0.2317, 0.7227], ["O", 0.0537, 0.0466, 0.6914], ["Zr", 0.3962, 0.1555, 0.8234], ["O", 0.275, 0.9431, 0.5061], ["O", 0.5858, 0.1026, 0.3646], ["Zr", 0.1179, 0.8858, 0.3252], ["O", 0.7569, 0.942, 0.6839], ["Zr", 0.5892, 0.4606, 0.658], ["O", 0.1916, 0.9735, 0.4013], ["O", 0.4898, 0.7629, 0.6678], ["Zr", 0.8665, 0.6443, 0.5652], ["O", 0.9365, 0.8657, 0.5765], ["O", 0.2667, 0.0732, 0.6348], ["O", 0.5911, 0.1612, 0.7876], ["Zr", 0.9731, 0.2719, 0.4357], ["O", 0.7181, 0.5196, 0.4073], ["O", 0.1367, 0.2858, 0.2983], ["O", 0.6277, 0.839, 0.5716], ["O", 0.9148, 0.0902, 0.5679], ["O", 0.5088, 0.8187, 0.3272], ["O", 0.291, 0.6253, 0.5853], ["O", 0.2195, 0.0247, 0.8596], ["O", 0.3994, 0.3527, 0.6952], ["Al", 0.22, 0.4645, 0.3223], ["Al", 0.3287, 0.7636, 0.3098], ["Zr", 0.255, 0.1561, 0.435], ["O", 0.4073, 0.9572, 0.8612], ["O", 0.287, 0.1106, 0.7472], ["Zr", 0.4993, 0.1705, 0.3037], ["Zr", 0.5226, 0.4578, 0.3664], ["Al", 0.4734, 0.6848, 0.5996], ["O", 0.0236, 0.4274, 0.6287], ["O", 0.8129, 0.1028, 0.3796], ["O", 0.607, 0.3709, 0.3134], ["O", 0.4309, 0.3517, 0.8282], ["Al", 0.2281, 0.5396, 0.5188], ["Zr", 0.6621, 0.0112, 0.3054], ["O", 0.3031, 0.9093, 0.2965], ["O", 0.0512, 0.7138, 0.8493], ["Al", 0.2695, 0.2415, 0.2841], ["O", 0.3902, 0.5659, 0.4917], ["Al", 0.5682, 0.0104, 0.828], ["O", 0.5966, 0.103, 0.2523], ["O", 0.1256, 0.0545, 0.2847], ["O", 0.7511, 0.6996, 0.8221], ["O", 0.5244, 0.9139, 0.4587], ["O", 0.6059, 0.5885, 0.7268], ["O", 0.7982, 0.1704, 0.4864], ["O", 0.9806, 0.7749, 0.7317], ["O", 0.6735, 0.5312, 0.5188], ["O", 0.4026, 0.4337, 0.2799], ["O", 0.5784, 0.258, 0.891], ["Zr", 0.4516, 0.7041, 0.4152], ["O", 0.239, 0.2084, 0.5225], ["Al", 0.8077, 0.9084, 0.5469], ["O", 0.8283, 0.4495, 0.7592], ["O", 0.1836, 0.65, 0.482], ["O", 0.7068, 0.0764, 0.8762], ["Al", 0.4544, 0.0048, 0.5041], ["Zr", 0.0594, 0.5931, 0.4072], ["O", 0.7937, 0.5843, 0.6399], ["Zr", 0.6645, 0.7971, 0.7534], ["Al", 0.6599, 0.0853, 0.4318], ["O", 0.0676, 0.6812, 0.5784], ["O", 0.2536, 0.8522, 0.7718], ["Zr", 0.1037, 0.0992, 0.5921], ["Al", 0.461, 0.137, 0.6287], ["O", 0.9945, 0.688, 0.3553], ["Zr", 0.8985, 0.6438, 0.7931], ["O", 0.7596, 0.1864, 0.6365], ["O", 0.8812, 0.4067, 0.4303], ["O", 0.618, 0.6793, 0.3916], ["O", 0.2423, 0.6009, 0.2777], ["Al", 0.1513, 0.6172, 0.6324], ["Zr", 0.3545, 0.7614, 0.7305], ["Al", 0.9105, 0.0594, 0.7241], ["O", 0.0882, 0.1755, 0.4126], ["O", 0.8319, 0.0273, 0.2693], ["O", 0.201, 0.5584, 0.7014], ["Zr", 0.7045, 0.3834, 0.4711], ["O", 0.4912, 0.2956, 0.5843], ["O", 0.1563, 0.2733, 0.6378], ["O", 0.4614, 0.3476, 0.4478], ["O", 0.3567, 0.5094, 0.3755], ["O", 0.4219, 0.6458, 0.7811], ["O", 0.0766, 0.3711, 0.511], ["O", 0.349, 0.2327, 0.3525], ["O", 0.805, 0.851, 0.4773], ["Al", 0.097, 0.368, 0.6917], ["O", 0.8392, 0.9564, 0.7856], ["Al", 0.2203, 0.8673, 0.8468], ["O", 0.2761, 0.713, 0.3825], ["O", 0.4983, 0.5415, 0.6002], ["O", 0.8244, 0.4172, 0.5434], ["H", 0.4532, 0.4691, 0.2445], ["H", 0.3179, 0.1106, 0.2158], ["H", 0.9159, 0.6628, 0.2505], ["H", 0.9594, 0.7974, 0.2129], ["H", 0.652, 0.2326, 0.8915], ["H", 0.8011, 0.7816, 0.8468], ["H", 0.7928, 0.0798, 0.8648], ["H", 0.6212, 0.3587, 0.8942]]}, "definitions": "The barrier for holes is the channel's valence edge less the insulator's, and that for electrons is the insulator's conduction edge less the channel's. By our own rule, the glass's valence edge passes over one filled level for every 20 anions, which in oxides usually puts it 0.2 to 0.7 eV under the highest, and with nitrogen can put it further. Its conduction edge passes over up to as many empty levels that are spread over fewer than ten atoms.", "run_times": ["r²SCAN and HSE06 on the channel in our DFT code, 2 runs (3 to 12 atoms): 22 to 28 s each on 16 vCPUs (AMD EPYC, Intel Xeon).", "melt, quench and vibrations of the glass with PET-MAD, 6 runs (112 atoms): 2,454 to 3,212 s each on 4 vCPUs (AMD EPYC).", "r²SCAN relaxation of the glass in our DFT code, 6 runs (112 atoms): 98 to 473 s each on 16 vCPUs (AMD EPYC, Intel Xeon).", "levels of the glass in our DFT code, once with HSE06 and twice with dielectric-dependent PBE0, 6 runs (112 atoms): 279 to 484 s each on 16 vCPUs (AMD EPYC, Intel Xeon).", "melt and quench of the film with PET-MAD, 16 runs (124 atoms): 737 to 2,290 s each on 4 vCPUs (AMD EPYC, Intel Xeon).", "relaxation of the sheet on the film with PET-MAD and D3, 16 runs (160 atoms): 264 to 735 s each on 4 vCPUs (AMD EPYC, Intel Xeon).", "r²SCAN+rVV10 relaxation of the stack in our DFT code, 16 runs (160 atoms): 63 to 152 s each on 16 vCPUs (AMD EPYC, Intel Xeon)."]}